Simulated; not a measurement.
{"formula": "ErPSe4", "space_group": "P-1", "property": "orbital make-up of the electronic states", "method": {"name": "r²SCAN+rVV10, with Löwdin's projections of the states", "program": "our DFT code", "known_error": "In our tests on 61 crystals, our DFT code and VASP agreed within 0.05 eV on a centre and 1 point on a share nine times in ten, but another choice of orbitals often changes a share by 10 to 60% of itself, and typically moves a centre by 0.1 eV, or by 0.3 for an early metal's d and 0.7 for a metal's p."}, "notes": ["Our DFT code projects the states on free atoms' orbitals, made orthogonal by Löwdin's method, and our own script averages over energy, so counts and shares are approximate.", "A shell's centre is the mean energy of the middle 80% of its filled states, over all its element's atoms, and its marks are the means around their 10% and 90% points. Its count includes its share of the bonds, so a formally empty shell has one too.", "Energies are from the valence-band top, and states are counted down to −17 eV. A shell may have gaps between its marks, so its centre is a mean and needn't be a level. Weight in a distant band can pull a mark far out, and the centre too.", "The shares of the highest filled and the lowest empty state are means over any states that are degenerate with them. Those within 0.3 eV can differ, since a flatter band nearby can outweigh that state.", "The rest of the states lies in shells that aren't named, such as most elements' outer s, or in no orbital, as between the atoms. Most metals' empty p shells aren't projected on, so their neighbours' counts and shares take in part of that weight.", "The d shell of Er is wide enough to take in part of the neighbours' states, so its weight in the filled states can be too high.", "These states are calculated without spin–orbit coupling, which would split Se 4p.", "The remaining notes are on the crystal's structure and ground state.", "Er is calculated as trivalent, with its 4f electrons held in the core, so their moment and levels are left out. Its PAW file is pslibrary's, regenerated with an added f projector that was set by agreement with VASP.", "The gap in r²SCAN+rVV10 is typically 20 to 30% too narrow, by our tests."], "structure": {"cell": {"a": 6.627, "b": 6.841, "c": 7.102, "alpha": 85.43, "beta": 87.99, "gamma": 82.76}, "sites": [["Er", "2i", 0.2065, 0.2037, 0.0642], ["P", "2i", 0.3063, 0.7639, 0.7992], ["Se", "2i", 0.0826, 0.0305, 0.7366], ["Se", "2i", 0.112, 0.5276, 0.7633], ["Se", "2i", 0.3903, 0.7716, 0.0995], ["Se", "2i", 0.425, 0.258, 0.3836]], "relaxed_in": "r²SCAN+rVV10", "starting_structure": "a calculated one from the Open Quantum Materials Database"}, "values": {"filled_shells": {"Er 5d": {"electrons_per_atom": 1.8, "centre_eV": null, "lower_mark_eV": null, "upper_mark_eV": -0.8}, "P 3p": {"electrons_per_atom": 2.9, "centre_eV": null, "lower_mark_eV": null, "upper_mark_eV": -3.8}, "Se 4p": {"electrons_per_atom": 4.4, "centre_eV": -2.28, "lower_mark_eV": -5.5, "upper_mark_eV": -0.6}}, "shares_within_0.3_eV_of_the_valence_band_top_percent": {"Se 4p": 92, "Er 5d": 4, "P 3p": 1, "the rest": 3}, "shares_within_0.3_eV_of_the_conduction_band_bottom_percent": {"Se 4p": 38, "Er 5d": 30, "P 3p": 2, "the rest": 30}, "shares_of_the_highest_filled_state_percent": {"Se 4p": 92, "Er 5d": 5, "the rest": 3}, "shares_of_the_lowest_empty_state_percent": {"Se 4p": 36, "Er 5d": 31, "P 3p": 1, "the rest": 32}}, "ground_state": {"method": "r²SCAN+rVV10", "program": "our DFT code", "energy_above_hull_meV_per_atom": 0, "magnetic_order_without_4f_moments": "none"}, "notes_on_the_results": {"notes": ["Part of Er 5d lies far down, among the s bands, which pull its lower mark down to −12.1 eV, and can pull its centre too, which comes out at −3.27 eV, so neither is given as a value.", "Part of P 3p lies far down, among the s bands, which pull its lower mark down to −12.9 eV, and can pull its centre too, which comes out at −6.62 eV, so neither is given as a value."]}, "run_times": {"this_property": ["Our DFT code, r²SCAN+rVV10 single point with density of states (12 atoms, 4×4×4 k-mesh, 576-point k-mesh for the density of states): 63 s on 16 vCPUs (Intel Xeon)."]}}